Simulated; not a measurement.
{"formula": "Li2CdGeS4", "space_group": "Pmn2_1", "property": "band gap", "method": {"name": "HSE06, without phonons or spin–orbit coupling, but for the values that name the coupling", "program": "dft", "known_error": "In our tests on 150 semiconductors to which it gave 1 to 4 eV, HSE06 missed the measured gap by 0.3 eV on average, and was up to about 1 eV too narrow in ionic ones."}, "values": {"band_gap_eV": 3.46, "gap_type": "direct", "valence_top_at": "Γ", "conduction_bottom_at": "Γ", "least_direct_gap_eV": 3.46, "band_gap_with_spin_orbit_eV": 3.45}, "measured": ["The measured optical gap is 3.1 eV, at an unstated temperature, by diffuse reflectance, taken here to be of the form with space group Pmn2_1 (Lekse et al., Inorganic Chemistry, 2009).", "A measured optical gap includes the effect of vibrations, which usually narrow it, by as much as 1 eV in the widest gaps. The exciton's binding lowers it too, and only some calculations include that. It can lie above a calculated one where the gap is indirect or forbidden, or where it is read from a Tauc plot, which depends on the kind of transition that is assumed.", "Measured: band gap 3.05 eV (powder, diffuse reflectance).", "Measured: band gap 3.15 eV.", "Measured: band gap 3.1 eV.", "Measured: optical gap 3.15 eV (powder, direct, diffuse reflectance)."], "structure": {"cell": {"a": 7.775, "b": 6.856, "c": 6.403}, "sites": [["Li", "4b", 0.2462, 0.1703, 0], ["Cd", "2a", 0, 0.3513, 0.4987], ["Ge", "2a", 0, 0.6738, 1.001], ["S", "2a", 0, 0.365, 0.8981], ["S", "2a", 0, 0.6926, 0.3473], ["S", "4b", 0.2289, 0.8319, 0.8797]], "relaxed_in": "r²SCAN", "starting_structure": "a measured one from the Crystallography Open Database"}, "ground_state": {"method": "r²SCAN", "program": "dft", "energy_above_hull_meV_per_atom": 0, "band_gap_eV": 2.83, "magnetic_order": "none"}, "notes_on_the_results": {"notes": ["The gap with spin–orbit coupling is HSE06's, less the 0.01 eV that the coupling takes from the gap in r²SCAN on this structure."]}, "run_times": {"this_property": ["HSE06 single point with band energies (16 atoms, 36 k-points, bands at 8 k-points): 28 s on 16 vCPUs (AMD EPYC).", "r²SCAN+SOC single point with band energies (16 atoms, 36 k-points, with a search for the band edges over many further k-points): 80 s on 16 vCPUs (Intel Xeon).", "Together these used 29 vCPU-minutes.", "Of these, the runs added for a study of the band edges with spin–orbit coupling (methods run: r²SCAN+SOC) used 21 vCPU-minutes.", "A calculation may also rest on runs that weren't added for it."]}}